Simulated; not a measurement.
{"formula": "SrSiS3", "space_group": "P2_1/c", "property": "electric field gradients and quadrupole couplings", "method": {"name": "r²SCAN+rVV10", "program": "dft", "known_error": "In our tests on 74 crystals, 83 quadrupole couplings of various elements lay typically 10% from the measured ones, and within 25% four times in five, though small ones can be far off."}, "notes": ["The gradients are for atoms at rest. Vzz is the tensor's principal value of largest size. A coupling is the size of eQVzz/h, for the isotope's tabulated quadrupole moment Q (Stone, IAEA, INDC(NDS)-0833, 2021). A site's number counts its element's sites in the structure's order.", "The remaining notes are on the crystal's structure and ground state.", "The gap in r²SCAN+rVV10 is typically 20 to 30% too narrow, by our tests."], "caution": "Some of these results are doubtful; see the notes after them.", "structure": {"cell": {"a": 5.857, "b": 8.29, "c": 11.745, "beta": 109.4}, "sites": [["Sr", "4e", 0.1456, 0.1698, 0.1891], ["Si", "4e", 0.1143, 0.6077, 0.0975], ["S", "4e", 0.0409, 0.1667, 0.9109], ["S", "4e", 0.1954, 0.5614, 0.9341], ["S", "4e", 0.3634, 0.5331, 0.2582]], "relaxed_in": "r²SCAN+rVV10", "starting_structure": "a calculated one from the Alexandria database"}, "values": {"sites": {"Sr": {"Vzz_1e21_V_per_m2": -4.37, "asymmetry": 0.72, "isotope": "87Sr", "quadrupole_coupling_size_MHz": 32.2, "highest_NQR_line_MHz": 5.13}, "Si": {"Vzz_1e21_V_per_m2": -3.79, "asymmetry": 0.86}, "S1": {"Vzz_1e21_V_per_m2": 10.2, "asymmetry": 0.25, "Vzz_axis": "towards a neighbouring Si", "isotope": "33S", "quadrupole_coupling_size_MHz": 17.2, "highest_NQR_line_MHz": 8.68}, "S2": {"Vzz_1e21_V_per_m2": -11.8, "asymmetry": 0.28, "Vzz_axis": "at 87° to its shortest bond (to Si)", "isotope": "33S", "quadrupole_coupling_size_MHz": 19.9, "highest_NQR_line_MHz": 10.1}, "S3": {"Vzz_1e21_V_per_m2": 10.2, "asymmetry": 0.15, "Vzz_axis": "towards a neighbouring Si", "isotope": "33S", "quadrupole_coupling_size_MHz": 17.0, "highest_NQR_line_MHz": 8.55}}}, "ground_state": {"method": "r²SCAN+rVV10", "program": "dft", "energy_above_hull_meV_per_atom": 91, "magnetic_order": "none"}, "notes_on_the_results": {"notes": ["By Löwdin's projections, S1's p orbital along the axis of Vzz holds 1.35 electrons, and the two across it 1.69 each on average; S2's p orbital along the axis of Vzz holds 1.75 electrons, and the two across it 1.42 each on average; S3's p orbital along the axis of Vzz holds 1.35 electrons, and the two across it 1.69 each on average. These counts move charge from anions to cations, so they compare only between sites with like neighbours, and to about 0.03 electron. In our tests such counts followed large changes of a gradient, but not always those of about 10%.", "Where the asymmetry is near 1, Vzz's sign and axis say little.", "The remaining notes are on the crystal's structure and ground state.", "Started from a learned potential's guess instead, DFT relaxes the crystal into another form, with space group P2_1/c and 25.17 Å³ per atom, which is 10 meV per atom lower, and which the energy above the hull doesn't count."]}, "run_times": {"this_property": ["r²SCAN+rVV10 single point with electric field gradients (20 atoms, 84 k-points): 12 s on 16 vCPUs (Intel Xeon).", "r²SCAN+rVV10 single point (20 atoms, 84 k-points): 23 s on 16 vCPUs (Intel Xeon).", "Together these used 9.3 vCPU-minutes."]}}